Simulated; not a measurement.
{"formula": "TaVTe3", "space_group": "C2/m", "property": "magnetic moments under pressure", "method": {"name": "r²SCAN+rVV10, from cells of slightly less and more volume with the shape and atoms relaxed, at 0 K", "program": "dft", "known_error": "In our tests of r²SCAN on three strongly magnetic metals, the net moment's fall with pressure was within 12% of the measured one in two of them, but three times too small in YFe₂, and in 29 crystals whose d ln m/d ln V was 1 or more, another meta-GGA found no magnetic order in half, and typically differed by a factor of two in the rest."}, "notes": ["Its molecules, chains or layers are only weakly bound to one another, so the modulus, and any slope per GPa, is rough.", "The values leave out spin–orbit coupling.", "The remaining notes are on the crystal's structure and ground state.", "r²SCAN+rVV10 can give a metal moments that are too large, or that the real one lacks, and can choose the wrong order."], "caution": "The crystal's structure or ground state is in some doubt; see the notes after the results.", "values": {"log_moment_slope_with_log_volume": 2.04, "hydrostatic_bulk_modulus_GPa": 30.0}, "structure": {"cell": {"a": 14.612, "b": 3.473, "c": 12.592, "beta": 126.2}, "sites": [["Ta", "4i", 0.0873, 0, 0.1427], ["V", "4i", 0.2625, 0, 0.6157], ["Te", "4i", 0.0861, 0, 0.3628], ["Te", "4i", 0.3233, 0, 0.3042], ["Te", "4i", 0.3939, 0, 0.0245]], "relaxed_in": "r²SCAN+rVV10", "starting_structure": "a calculated one, made by putting other elements into a structure from the Materials Project or the Crystallography Open Database and relaxing it with the learned potential PET-OMat"}, "ground_state": {"method": "r²SCAN+rVV10", "program": "dft", "energy_above_hull_meV_per_atom": 91, "magnetic_order": "antiferromagnetic"}, "notes_on_the_results": {"notes": ["With 2% less and more volume (steps of 0.02 in ln V), and the shape and atoms relaxed, in the same magnetic order, the pressure changes by +0.66 and −0.54 GPa, which is a bulk modulus of 30.0 GPa. Each 1% of volume changes a by 0.68%, b by 0.18% and c by 0.50%, and the angles too.", "The integral of the spin density's size, which is 0.35 μB per atom, changes by −4.30% when squeezed and by +3.85% when stretched, so d ln m/d ln V is 2.04.", "The remaining notes are on the crystal's structure and ground state.", "The ground state's bands, in r²SCAN+rVV10, touch or overlap only slightly, and that functional can close a real gap.", "Spin–orbit coupling takes the ground state's density of states at the Fermi level from 0.13 to 0.16 per eV per atom."]}, "run_times": {"this_property": ["r²SCAN+rVV10 relaxation in a fixed cell, 9 runs (20 atoms, 168 k-points, spin-polarised): from 89 s (3 steps) to 6.6 min (6 steps) on 16 vCPUs, summing to 23 min."]}}